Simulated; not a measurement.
{"material": "amorphous Hf₀.₆La₀.₄O₁.₈ on monolayer MoTe₂", "family": "amorphous insulators on monolayer channels", "design": {"channel": "MoTe2", "host": "Hf", "guest": "La", "share": 0.4, "nitrogen": 0}, "what": "one periodic stack of amorphous Hf₀.₆La₀.₄O₁.₈ and monolayer MoTe₂, with two interfaces", "formula": "Hf27La18Mo12H8O85Te24", "method": "A stack is periodic, with one perfect trigonal prismatic sheet of 12 formula units between the two faces of a film of the insulator. The film was melted and quenched alone by the learned potential PET-MAD, with every mass set to 25 u, and four hydrogens on each face, which extra anions balance (two H₂O in an oxide). Restraints kept it within 21 Å, the anions apart, and each hydrogen on an anion near its face. That potential, with D3's dispersion, laid the sheet on the film and set the stack's height. Then r²SCAN+rVV10 relaxed its atoms for up to about eight steps at Γ, and r²SCAN at one other k-point lined up the sheet and the film's middle by the potentials at their atoms. The insulator's edges are medians over 6 cells of the glass alone, which PET-MAD quenched and r²SCAN relaxed. They are from PBE0 with 1/ε∞ of exact exchange, in one snapshot of PET-MAD's zero-point and 300 K vibrations. The sheet is cut from the 2H crystal, as r²SCAN+rVV10 relaxes that. Its edges are the free sheet's in HSE06, each moved as spin–orbit coupling moves r²SCAN's. The code is our DFT code, but for the crystal, the spin–orbit shifts and the glass's ε∞, which are VASP's.", "check_against_measurements": {"summary": "This method failed its check, against 20 barriers for holes by photoemission on MoS₂ and WS₂ of one or more layers. A change of insulator was 1.31 eV off (root mean square), where 0.5 was allowed and predicting no change gives 1.28. The values were 1.0 eV off, and the worst, one each of TiO₂ and ZnO, 2.5 eV. Three changes of channel on silica were 0.95 eV off, against 0.57. Six conduction edges by internal photoemission were from 0.4 eV too low to 1.4 eV too high. These figures are from before hydrogen was tethered to the anions in the melt. The channel's gap, which the barrier for electrons subtracts, is unchecked, as are the density, the permittivity and the bonds.", "properties": {}}, "caveats": ["The barriers rest on the dipoles of the film's faces, which the potential and the assumed amount of hydrogen set, and the standard errors leave that out. The potential feels no long-range field, and nothing keeps a film unpolarised. So a stack's barriers are for the film's middle, between faces whose own can differ by 2 eV. An insulator that is grown on a sheet may meet it quite differently, and its screening of the sheet's gap isn't included.", "A stack has a gap if r²SCAN gives it over 0.3 eV at its one k-point. The others are averaged in, and the mean is unsound if they are the majority.", "By our own rule, a cell is partly crystallised if its cations' strongest Bragg peak is over half a perfect crystal's. Glassy ones have 0.15 to 0.4 of it, and some lie between.", "The hybrid's gaps of these glasses can miss those of real films by about 2 eV either way. Silica's is 9.9 eV against a measured 8.9 (Afanas'ev and Stesmans, 2000).", "The quick quench leaves defects in some films, such as molecules of water, or silicon with under four anions."], "this_stack": {"electron_barrier_ev": 2.422, "hole_barrier_ev": 2.038, "r2scan_gap_at_one_k_point_ev": 1.498}, "mean_of_all_stacks": {"electron_barrier_ev": 2.554, "hole_barrier_ev": 1.907, "percent_with_a_gap": 100.0}, "partly_crystallised": false, "strongest_bragg_peak_of_the_cations": 0.235, "closest_pair_across_without_hydrogen": {"atoms": "Te–O", "angstrom": 3.09}, "hydrogens_on_no_anion": 0, "oxygens_with_two_or_more_hydrogens": 0, "quench_ps": 14.4, "structure_from_learned_potential": {"lattice_angstrom": [[12.271, 0.0, 0.0], [-6.135, 10.627, 0.0], [0.0, 0.0, 23.097]], "sites_fractional": [["Mo", 0.1756, 0.669, 0.0836], ["Te", 0.8437, 0.3361, 0.0059], ["Te", 0.8445, 0.3387, 0.1599], ["Mo", 0.3447, 0.0031, 0.0836], ["Te", 0.011, 0.6701, 0.0048], ["Te", 0.0104, 0.6709, 0.1618], ["Mo", 0.1772, 0.1746, 0.0827], ["Te", 0.8457, 0.8399, 0.0078], ["Te", 0.844, 0.838, 0.1617], ["Mo", 0.3433, 0.5028, 0.0843], ["Te", 0.0104, 0.1713, 0.0048], ["Te", 0.0104, 0.1709, 0.1616], ["Mo", 0.512, 0.8378, 0.0837], ["Te", 0.177, 0.5028, 0.0059], ["Te", 0.1759, 0.5024, 0.1617], ["Mo", 0.5094, 0.3354, 0.0844], ["Te", 0.1779, 0.0045, 0.0066], ["Te", 0.1761, 0.0074, 0.1579], ["Mo", 0.6766, 0.6702, 0.0843], ["Te", 0.3455, 0.3384, 0.0056], ["Te", 0.3436, 0.337, 0.1619], ["Mo", 0.8439, 0.0059, 0.0835], ["Te", 0.5079, 0.6694, 0.007], ["Te", 0.5108, 0.6704, 0.1616], ["Mo", 0.6765, 0.1689, 0.0835], ["Te", 0.3437, 0.8354, 0.0062], ["Te", 0.3439, 0.8357, 0.1609], ["Mo", 0.8455, 0.5053, 0.0834], ["Te", 0.5095, 0.1679, 0.0056], ["Te", 0.5099, 0.1687, 0.1621], ["Mo", 0.01, 0.8354, 0.0835], ["Te", 0.6766, 0.5011, 0.0074], ["Te", 0.6778, 0.5038, 0.1619], ["Mo", 0.0108, 0.3366, 0.0833], ["Te", 0.6765, 0.0034, 0.0048], ["Te", 0.6775, 0.0028, 0.1614], ["O", 0.586, 0.7958, 0.8717], ["Hf", 0.2486, 0.6273, 0.3994], ["Hf", 0.9768, 0.0071, 0.4974], ["O", 0.1124, 0.2122, 0.4829], ["O", 0.6436, 0.719, 0.7642], ["O", 0.5817, 0.3888, 0.7422], ["O", 0.954, 0.8472, 0.2973], ["O", 0.813, 0.6722, 0.3864], ["Hf", 0.3669, 0.8121, 0.7225], ["O", 0.7019, 0.8389, 0.3638], ["Hf", 0.6549, 0.2247, 0.5733], ["O", 0.7428, 0.5641, 0.8312], ["O", 0.2326, 0.2848, 0.8761], ["Hf", 0.1449, 0.3477, 0.817], ["O", 0.5781, 0.4715, 0.3157], ["O", 0.6351, 0.4667, 0.4316], ["O", 0.2169, 0.0071, 0.6276], ["O", 0.3148, 0.6069, 0.4796], ["O", 0.6216, 0.0504, 0.5745], ["Hf", 0.5495, 0.7672, 0.4122], ["O", 0.7991, 0.1685, 0.2829], ["La", 0.8611, 0.726, 0.7569], ["La", 0.9392, 0.0105, 0.6562], ["Hf", 0.0622, 0.2307, 0.3867], ["O", 0.4695, 0.1727, 0.5479], ["Hf", 0.7444, 0.6484, 0.4692], ["O", 0.8977, 0.2332, 0.4058], ["La", 0.9121, 0.424, 0.4745], ["O", 0.3198, 0.431, 0.7752], ["O", 0.2299, 0.2216, 0.3679], ["La", 0.6901, 0.6773, 0.8898], ["O", 0.8722, 0.6291, 0.5169], ["O", 0.5193, 0.7382, 0.5805], ["Hf", 0.593, 0.739, 0.682], ["Hf", 0.1638, 0.8283, 0.6516], ["O", 0.5614, 0.4313, 0.5611], ["O", 0.6021, 0.256, 0.6497], ["Hf", 0.668, 0.9182, 0.5568], ["O", 0.782, 0.7698, 0.6667], ["O", 0.8039, 0.3925, 0.3899], ["O", 0.0683, 0.8574, 0.3948], ["O", 0.4096, 0.6166, 0.3663], ["O", 0.9668, 0.8943, 0.5696], ["O", 0.9996, 0.0383, 0.4033], ["La", 0.426, 0.3398, 0.8269], ["O", 0.2359, 0.9048, 0.7324], ["O", 0.6762, 0.29, 0.4918], ["Hf", 0.7358, 0.413, 0.7925], ["O", 0.496, 0.5269, 0.8731], ["O", 0.5698, 0.6434, 0.4636], ["O", 0.5286, 0.5564, 0.6473], ["O", 0.7673, 0.5301, 0.6365], ["O", 0.9019, 0.5896, 0.3017], ["O", 0.3833, 0.1939, 0.4453], ["O", 0.1093, 0.2064, 0.6084], ["Hf", 0.1673, 0.9421, 0.8045], ["O", 0.8787, 0.1611, 0.6525], ["Hf", 0.8757, 0.8603, 0.3684], ["O", 0.3943, 0.6621, 0.6988], ["O", 0.3227, 0.9946, 0.384], ["O", 0.8352, 0.3792, 0.8563], ["La", 0.2994, 0.6925, 0.5713], ["Hf", 0.7505, 0.2181, 0.3569], ["O", 0.8479, 0.3321, 0.5813], ["O", 0.096, 0.0305, 0.8641], ["O", 0.3938, 0.4053, 0.4872], ["O", 0.8362, 0.8801, 0.8359], ["O", 0.857, 0.0378, 0.5444], ["O", 0.4832, 0.0175, 0.7406], ["O", 0.8367, 0.0315, 0.7516], ["O", 0.014, 0.3801, 0.7784], ["Hf", 0.8496, 0.7098, 0.6007], ["O", 0.1119, 0.2074, 0.7558], ["La", 0.4116, 0.6349, 0.8207], ["La", 0.4231, 0.4339, 0.3741], ["O", 0.3304, 0.7798, 0.8073], ["O", 0.0415, 0.7654, 0.8208], ["Hf", 0.5287, 0.326, 0.4877], ["O", 0.033, 0.9521, 0.7511], ["Hf", 0.5816, 0.4196, 0.6543], ["Hf", 0.9837, 0.0589, 0.8018], ["La", 0.2682, 0.1691, 0.563], ["Hf", 0.9936, 0.2816, 0.5947], ["O", 0.3429, 0.1163, 0.7974], ["La", 0.96, 0.5163, 0.6597], ["La", 0.2741, 0.4103, 0.6742], ["O", 0.7523, 0.2653, 0.7529], ["O", 0.8517, 0.8419, 0.4616], ["La", 0.6848, 0.0819, 0.6946], ["La", 0.092, 0.6064, 0.8049], ["O", 0.0911, 0.4243, 0.6449], ["Hf", 0.5042, 0.567, 0.5509], ["O", 0.6809, 0.3134, 0.3013], ["La", 0.3857, 0.9114, 0.3184], ["O", 0.164, 0.674, 0.707], ["La", 0.3868, 0.117, 0.6961], ["O", 0.2062, 0.5205, 0.8509], ["O", 0.5937, 0.8965, 0.4777], ["O", 0.066, 0.397, 0.5231], ["O", 0.5871, 0.0749, 0.3763], ["O", 0.9786, 0.741, 0.6683], ["Hf", 0.7395, 0.4928, 0.3444], ["Hf", 0.6897, 0.9, 0.8064], ["O", 0.0934, 0.6094, 0.4427], ["O", 0.3021, 0.8462, 0.5092], ["Hf", 0.2261, 0.4122, 0.4932], ["La", 0.4787, 0.0334, 0.8379], ["Hf", 0.2152, 0.0679, 0.4064], ["La", 0.4667, 0.0062, 0.4648], ["O", 0.1956, 0.8908, 0.2734], ["O", 0.6909, 0.0647, 0.8308], ["O", 0.1507, 0.0116, 0.4891], ["O", 0.3474, 0.8613, 0.64], ["O", 0.7025, 0.6915, 0.5531], ["O", 0.3166, 0.4846, 0.5749], ["O", 0.8907, 0.5385, 0.7507], ["O", 0.039, 0.2294, 0.3033], ["La", 0.0967, 0.7837, 0.4899], ["Hf", 0.0472, 0.7545, 0.3224], ["O", 0.4077, 0.8134, 0.399], ["Hf", 0.8512, 0.2478, 0.8181], ["O", 0.2707, 0.9394, 0.8782], ["O", 0.1819, 0.4219, 0.4064], ["O", 0.383, 0.2925, 0.6516], ["O", 0.9765, 0.1957, 0.8517], ["O", 0.5648, 0.8675, 0.7387], ["O", 0.1976, 0.7141, 0.3356], ["O", 0.1027, 0.6925, 0.5874], ["O", 0.698, 0.9147, 0.6439], ["O", 0.583, 0.2716, 0.8533], ["H", 0.9569, 0.2108, 0.2885], ["H", 0.6164, 0.2817, 0.2723], ["H", 0.174, 0.9517, 0.2596], ["H", 0.7967, 0.2152, 0.2498], ["H", 0.1828, 0.1969, 0.8871], ["H", 0.2338, 0.8624, 0.9], ["H", 0.6374, 0.2954, 0.8868], ["H", 0.0512, 0.975, 0.8957]]}, "structure_after_r2scan": {"lattice_angstrom": [[12.271, 0.0, 0.0], [-6.135, 10.627, 0.0], [0.0, 0.0, 23.097]], "sites_fractional": [["Mo", 0.2008, 0.6879, 0.0854], ["Te", 0.8688, 0.3558, 0.0075], ["Te", 0.87, 0.3582, 0.1622], ["Mo", 0.3677, 0.0229, 0.0848], ["Te", 0.0361, 0.6888, 0.0065], ["Te", 0.0349, 0.6898, 0.1633], ["Mo", 0.2012, 0.1936, 0.084], ["Te", 0.8692, 0.8563, 0.008], ["Te", 0.869, 0.8575, 0.1629], ["Mo", 0.3683, 0.5225, 0.0865], ["Te", 0.0348, 0.1912, 0.0055], ["Te", 0.0341, 0.189, 0.1631], ["Mo", 0.5373, 0.8572, 0.0851], ["Te", 0.2026, 0.5221, 0.0074], ["Te", 0.2007, 0.5218, 0.1642], ["Mo", 0.5339, 0.3551, 0.0866], ["Te", 0.202, 0.0252, 0.0073], ["Te", 0.2007, 0.0276, 0.1601], ["Mo", 0.7012, 0.6884, 0.0859], ["Te", 0.3705, 0.3584, 0.0074], ["Te", 0.3672, 0.3558, 0.1645], ["Mo", 0.8686, 0.0244, 0.084], ["Te", 0.5326, 0.6884, 0.0095], ["Te", 0.5361, 0.6902, 0.1643], ["Mo", 0.7015, 0.1883, 0.0855], ["Te", 0.369, 0.8555, 0.0076], ["Te", 0.369, 0.8559, 0.1619], ["Mo", 0.8697, 0.5243, 0.0853], ["Te", 0.5349, 0.1889, 0.0081], ["Te", 0.5338, 0.1869, 0.1634], ["Mo", 0.0356, 0.8552, 0.0848], ["Te", 0.7008, 0.5195, 0.0091], ["Te", 0.7027, 0.523, 0.1645], ["Mo", 0.0359, 0.3558, 0.0851], ["Te", 0.7016, 0.0236, 0.006], ["Te", 0.7027, 0.0214, 0.1631], ["O", 0.5797, 0.7961, 0.8702], ["Hf", 0.2415, 0.6208, 0.3982], ["Hf", 0.971, 0.0017, 0.4974], ["O", 0.1097, 0.2085, 0.482], ["O", 0.6361, 0.7148, 0.7636], ["O", 0.5732, 0.3783, 0.7408], ["O", 0.9477, 0.8414, 0.2964], ["O", 0.8116, 0.6672, 0.3861], ["Hf", 0.358, 0.8048, 0.7221], ["O", 0.6956, 0.8288, 0.3658], ["Hf", 0.6479, 0.2194, 0.5709], ["O", 0.7286, 0.5546, 0.8299], ["O", 0.229, 0.2783, 0.8767], ["Hf", 0.1412, 0.3429, 0.8182], ["O", 0.573, 0.4634, 0.3145], ["O", 0.6321, 0.4626, 0.4303], ["O", 0.2105, 0.0034, 0.6281], ["O", 0.311, 0.6021, 0.4781], ["O", 0.6161, 0.0457, 0.5731], ["Hf", 0.541, 0.757, 0.4125], ["O", 0.7961, 0.1742, 0.2832], ["La", 0.8544, 0.7209, 0.7562], ["La", 0.9358, 0.0076, 0.6569], ["Hf", 0.0531, 0.2252, 0.3859], ["O", 0.4626, 0.1671, 0.5434], ["Hf", 0.7396, 0.6429, 0.4686], ["O", 0.8888, 0.2226, 0.4059], ["La", 0.9064, 0.4266, 0.4769], ["O", 0.3149, 0.4255, 0.7758], ["O", 0.2199, 0.2142, 0.3642], ["La", 0.6854, 0.677, 0.8886], ["O", 0.8665, 0.6214, 0.5162], ["O", 0.5135, 0.7324, 0.5815], ["Hf", 0.586, 0.7338, 0.6804], ["Hf", 0.1576, 0.8253, 0.6516], ["O", 0.5557, 0.4254, 0.5599], ["O", 0.5915, 0.2475, 0.647], ["Hf", 0.6623, 0.9134, 0.5562], ["O", 0.7743, 0.7632, 0.6661], ["O", 0.8049, 0.3917, 0.3895], ["O", 0.0597, 0.8532, 0.3937], ["O", 0.4029, 0.6078, 0.3659], ["O", 0.9615, 0.8894, 0.5696], ["O", 0.9927, 0.034, 0.4037], ["La", 0.4263, 0.3398, 0.8273], ["O", 0.2286, 0.9, 0.7321], ["O", 0.6705, 0.2841, 0.4893], ["Hf", 0.7289, 0.4067, 0.7916], ["O", 0.4903, 0.5256, 0.8748], ["O", 0.5652, 0.6373, 0.4639], ["O", 0.5224, 0.5503, 0.6471], ["O", 0.7606, 0.5243, 0.6364], ["O", 0.8953, 0.5845, 0.2992], ["O", 0.3796, 0.1974, 0.4392], ["O", 0.1011, 0.2003, 0.6074], ["Hf", 0.1601, 0.9383, 0.8042], ["O", 0.8721, 0.156, 0.651], ["Hf", 0.8722, 0.8551, 0.3686], ["O", 0.3859, 0.6539, 0.6994], ["O", 0.3113, 0.9849, 0.3878], ["O", 0.8306, 0.3723, 0.854], ["La", 0.2893, 0.6833, 0.5708], ["Hf", 0.7443, 0.2147, 0.3589], ["O", 0.8405, 0.327, 0.5805], ["O", 0.0882, 0.0249, 0.8646], ["O", 0.3879, 0.4002, 0.4868], ["O", 0.8288, 0.8759, 0.8348], ["O", 0.8496, 0.0327, 0.5422], ["O", 0.4746, 0.0103, 0.7398], ["O", 0.8317, 0.0326, 0.7522], ["O", 0.0122, 0.3763, 0.7769], ["Hf", 0.8433, 0.7044, 0.6007], ["O", 0.1054, 0.202, 0.7559], ["La", 0.4057, 0.6311, 0.8201], ["La", 0.413, 0.4218, 0.3713], ["O", 0.3239, 0.7752, 0.8071], ["O", 0.0353, 0.7616, 0.8208], ["Hf", 0.5223, 0.3215, 0.4855], ["O", 0.0256, 0.9483, 0.7508], ["Hf", 0.5751, 0.4135, 0.653], ["Hf", 0.9771, 0.0551, 0.8024], ["La", 0.262, 0.1661, 0.5636], ["Hf", 0.9867, 0.2764, 0.5934], ["O", 0.3349, 0.1131, 0.7976], ["La", 0.9557, 0.5121, 0.6602], ["La", 0.2677, 0.4069, 0.6747], ["O", 0.7491, 0.2636, 0.7495], ["O", 0.8505, 0.8353, 0.4618], ["La", 0.6762, 0.0773, 0.6923], ["La", 0.0836, 0.5997, 0.8066], ["O", 0.0855, 0.4194, 0.6433], ["Hf", 0.4982, 0.5614, 0.5505], ["O", 0.6733, 0.3078, 0.3025], ["La", 0.3796, 0.9084, 0.32], ["O", 0.1562, 0.6683, 0.7083], ["La", 0.38, 0.1149, 0.6974], ["O", 0.1997, 0.514, 0.8524], ["O", 0.5841, 0.8865, 0.4777], ["O", 0.0602, 0.3921, 0.5217], ["O", 0.5789, 0.0698, 0.3758], ["O", 0.9724, 0.7373, 0.668], ["Hf", 0.7356, 0.4885, 0.3443], ["Hf", 0.6826, 0.8957, 0.804], ["O", 0.0898, 0.6078, 0.4432], ["O", 0.2949, 0.8389, 0.5091], ["Hf", 0.2208, 0.4075, 0.4917], ["La", 0.4709, 0.0253, 0.8366], ["Hf", 0.2082, 0.0651, 0.4062], ["La", 0.4609, 0.9994, 0.4656], ["O", 0.1894, 0.8866, 0.273], ["O", 0.6838, 0.0615, 0.8285], ["O", 0.1472, 0.0087, 0.4889], ["O", 0.3386, 0.8525, 0.6396], ["O", 0.6973, 0.6862, 0.5527], ["O", 0.3097, 0.479, 0.5738], ["O", 0.8838, 0.5351, 0.7511], ["O", 0.0303, 0.2267, 0.3026], ["La", 0.0913, 0.7819, 0.4901], ["Hf", 0.0402, 0.7481, 0.3221], ["O", 0.4, 0.8046, 0.3985], ["Hf", 0.847, 0.2422, 0.8145], ["O", 0.2623, 0.9319, 0.8781], ["O", 0.1748, 0.4159, 0.4051], ["O", 0.3755, 0.2886, 0.6502], ["O", 0.9709, 0.1922, 0.8522], ["O", 0.5579, 0.8627, 0.7363], ["O", 0.1894, 0.7058, 0.3341], ["O", 0.0944, 0.6856, 0.5876], ["O", 0.6937, 0.91, 0.6428], ["O", 0.5775, 0.2644, 0.853], ["H", 0.9477, 0.21, 0.2885], ["H", 0.5987, 0.2755, 0.2792], ["H", 0.1659, 0.9482, 0.2624], ["H", 0.7906, 0.227, 0.2537], ["H", 0.1807, 0.1892, 0.8863], ["H", 0.2232, 0.8512, 0.8969], ["H", 0.6338, 0.2864, 0.8859], ["H", 0.0442, 0.969, 0.8964]]}, "definitions": "The barrier for holes is the channel's valence edge less the insulator's, and that for electrons is the insulator's conduction edge less the channel's. By our own rule, the glass's valence edge passes over one filled level for every 20 anions, which in oxides usually puts it 0.2 to 0.7 eV under the highest, and with nitrogen can put it further. Its conduction edge passes over up to as many empty levels that are spread over fewer than ten atoms.", "run_times": ["r²SCAN and HSE06 on the channel in our DFT code, 2 runs (3 to 12 atoms): 17 to 235 s each on 16 vCPUs (AMD EPYC, Intel Xeon).", "melt, quench and vibrations of the glass with PET-MAD, 6 runs (98 atoms): 1,473 to 1,861 s each on 4 vCPUs (AMD EPYC).", "r²SCAN relaxation of the glass in our DFT code, 6 runs (98 atoms): 194 to 507 s each on 16 vCPUs (AMD EPYC, Intel Xeon).", "levels of the glass in our DFT code, once with HSE06 and twice with dielectric-dependent PBE0, 6 runs (98 atoms): 481 to 1,260 s each on 16 vCPUs (AMD EPYC, Intel Xeon).", "melt and quench of the film with PET-MAD, 16 runs (138 atoms): 2,335 to 3,879 s each on 4 vCPUs (AMD EPYC).", "relaxation of the sheet on the film with PET-MAD and D3, 16 runs (174 atoms): 405 to 807 s each on 4 vCPUs (AMD EPYC).", "r²SCAN+rVV10 relaxation of the stack in our DFT code, 16 runs (174 atoms): 125 to 255 s each on 16 vCPUs (AMD EPYC, Intel Xeon)."]}